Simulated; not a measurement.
{"formula": "Zr2Co", "space_group": "I4/mcm", "property": "relaxed structure and ground state", "method": {"name": "HSEsol", "program": "dft", "in_general": "The crystal is relaxed with density functional theory in a plane-wave PAW code, using HSEsol, a hybrid of PBEsol with a quarter of exact exchange at short range, with spin. DFT starts from a learned potential's guess (PET-MAD or PET-OMat) where that lies near the starting structure, and from the starting structure too where the guess goes far. A few collinear magnetic orders are tried wherever a moment survives, and the relaxation keeps the starting symmetry unless such an order lowers it. All this is at 0 K, for perfectly ordered crystals, without zero-point energy, spin–orbit coupling, a Hubbard U or long-range dispersion forces. Here r²SCAN relaxes each crystal first and searches its magnetic orders. HSEsol then relaxes it again on a coarser k-mesh, and its energy is corrected to the usual mesh by the change that r²SCAN shows between the two. In HSE06, where we tested it, that leaves an error of about 2 meV per atom in an insulator, and up to 20 in a metal. Where both functionals give a crystal no moments and a gap of over 0.15 eV, and r²SCAN shows that the coarser mesh displaces its structure, that is corrected in the same way.", "caveats": ["In a magnetic alloy or element, HSEsol has several states of the d orbitals, and one of lower symmetry may lie below this one. In our tests in HSE06 one did in four of eight such metals, by 0.04 to 0.21 eV per atom. Opposed spins can themselves lower the symmetry and reach such a state, so the difference between the two orders may be off by as much.", "The hcp Co that was compared keeps the crystal's symmetry. In our tests in HSE06, a state of its d orbitals with lower symmetry lay up to 0.11 eV per atom below that, though still above fcc Co.", "HSEsol keeps HSE06's screening length, which HSE06's authors chose partly by its agreement with 13 solids' measured band gaps."]}, "notes": ["In a magnetic alloy or element, HSEsol has several states of the d orbitals, and one of lower symmetry may lie below this one. In our tests in HSE06 one did in four of eight such metals, by 0.04 to 0.21 eV per atom. Opposed spins can themselves lower the symmetry and reach such a state, so the difference between the two orders may be off by as much.", "HSEsol began from r²SCAN's result, and ran on a coarser k-mesh. Its energy is corrected to the usual mesh by the change that r²SCAN shows between the two, which in a metal leaves it uncertain by 5 to 20 meV per atom.", "The hcp Co that was compared keeps the crystal's symmetry. In our tests in HSE06, a state of its d orbitals with lower symmetry lay up to 0.11 eV per atom below that, though still above fcc Co."], "structure": {"cell": {"a": 6.281, "c": 5.669}, "sites": [["Zr", "8h", 0.1756, 0.6756, 0], ["Co", "4a", 0, 0, 0.25]], "relaxed_in": "HSEsol", "starting_structure": "a measured one from the Crystallography Open Database", "before_relaxation": {"space_group": "I4/mcm", "cell": {"a": 6.364, "c": 5.518}, "sites": [["Zr", "8h", 0.1704, 0.6704, 0], ["Co", "4a", 0, 0, 0.25]]}}, "values": {"volume_Å3_per_atom": 18.64, "density_g_per_cm3": 7.17, "formation_energy_eV_per_atom": -0.123, "band_gap_eV": 0.0, "magnetic_order": "antiferromagnetic", "net_spin_moment_μB_per_formula_unit": 0.0, "largest_atomic_spin_moment_μB": 1.55}, "measured": ["Measured at an unlisted temperature: a = 6.364 Å and c = 5.518 Å (Havinga et al., Journal of the Less-Common Metals 27, 169, 1972; COD 1524514). The relaxed volume is 0.1% larger. In the measured cell, the relaxed fractional coordinates put every atom within 0.05 Å of its measured place."], "notes_on_the_results": {"notes": ["Relaxed Zr₂Co: space group I4/mcm, 6 atoms in the primitive cell, 18.64 Å³ per atom, 7.17 g/cm³", "Neighbours: Zr has 4 Co at 2.72 Å and 11 Zr at 3.12 to 3.59 Å. Co has 8 Zr at 2.72 Å and 2 Co at 2.83 Å.", "Formation energy: −0.123 eV per atom, from ω-Zr (space group P6/mmm; HSEsol puts this form 12 meV per atom lower than hcp Zr) and ferromagnetic fcc Co (space group Fm-3m; HSEsol puts this form 172 meV per atom lower than hcp Co).", "Magnetism: antiferromagnetic, with no net moment. Spins are opposed in all of the Co–Co pairs at 2.83 Å. The moments within atomic spheres, whose radii are about 0.4 of each atom's shortest bond and so grow with it, are Co ±1.55 μB. r²SCAN searched the magnetic orders from ten collinear starts, and its best with opposed spins was then relaxed in HSEsol, as were parallel spins. In HSEsol it lies 99 meV per Co below them, give or take 60 on these k-meshes. In r²SCAN itself, the best order with opposed spins lies 19.7 meV per Co below parallel spins.", "r²SCAN had relaxed the crystal to 18.62 Å³ per atom.", "Band gap (HSEsol): none, so it is a metal."]}, "run_times": {"this_calculation": ["r²SCAN single point, 17 runs: from 6 s (6 atoms, 5×5×5 k-mesh, spin-polarised) to 33 s (12 atoms, 144 k-points, spin-polarised, light settings) on 4 vCPUs (AMD EPYC), summing to 4.8 min.", "r²SCAN single point, 5 runs (spin-polarised): from 15 s (24 atoms, 72 k-points, light settings) to 36 s (12 atoms, 180 k-points, light settings) on 16 vCPUs, summing to 1.7 min.", "r²SCAN relaxation, 2 runs (spin-polarised, 5 steps): 6 s (6 atoms, 7×7×7 k-mesh) and 15 s (12 atoms, 180 k-points) on 16 vCPUs (AMD EPYC).", "HSEsol single point, 6 runs (spin-polarised): from 78 s (6 atoms, 6×6×6 k-mesh) to 18 min (12 atoms, 108 k-points) on 16 vCPUs, summing to 38 min.", "HSEsol relaxation, 2 runs (spin-polarised, 6 steps): 12 min (6 atoms, 6×6×6 k-mesh) and 30 min (12 atoms, 108 k-points) on 16 vCPUs.", "Together these used 22 vCPU-hours."]}}